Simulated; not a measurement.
{"material": "amorphous Si₇₂Y₂₈ oxynitride with 48% N", "nominal_atomic_percent": {"N": 28.8, "O": 31.2, "Si": 28.8, "Y": 11.2}, "how_its_cells_were_made": "The learned potential PET-MAD-S 1.6 cooled 6 melts of about 102 atoms (starting temperature 3700 to 4100 K) at 82 to 90 K/ps, with its pressure corrected to DFT's, to 45% of their starting temperature, and then to 300 K in a few ps. VASP, in r²SCAN+rVV10 without spin, then relaxed each glass's atoms and volume at 0 K. Springs kept the hot anions from pairing. So fast a quench leaves more disorder than a real glass has, and the composition may really crystallise or unmix.", "cell": "Number 2 of 6. One cell's values scatter about the glass's.", "atoms_in_the_cell": {"N": 29, "O": 31, "Si": 29, "Y": 11}, "structure": {"method": "A learned potential's quench, last relaxed in r²SCAN+rVV10 by our DFT code.", "cubic_cell_side_angstrom": 10.722, "positions_angstrom": {"N": [[8.0, 8.26, 6.96], [5.2, 0.37, 8.19], [3.42, 3.44, 1.41], [3.26, 0.63, 2.3], [4.6, 2.47, 3.86], [6.64, 6.04, 7.75], [3.3, 8.63, 1.03], [5.71, 9.65, 4.74], [3.56, 2.63, 6.41], [1.35, 10.46, 0.44], [7.95, 7.2, 0.61], [4.39, 7.74, 3.17], [8.57, 9.69, 4.64], [4.22, 4.99, 8.1], [2.73, 4.5, 3.86], [5.57, 5.08, 2.89], [2.21, 0.89, 8.64], [10.02, 8.76, 1.86], [3.48, 9.01, 8.98], [6.09, 7.02, 5.11], [4.07, 2.68, 9.35], [2.03, 4.69, 9.65], [8.03, 0.35, 7.42], [7.67, 1.2, 9.93], [7.41, 4.6, 5.23], [7.15, 9.23, 2.23], [5.09, 8.25, 7.32], [6.63, 9.29, 9.38], [10.29, 10.23, 6.75]], "O": [[10.2, 5.08, 5.66], [2.47, 6.92, 7.7], [1.6, 7.37, 3.27], [8.4, 4.0, 7.84], [6.05, 3.26, 7.44], [9.46, 3.75, 3.46], [10.6, 8.21, 8.48], [1.48, 2.36, 0.01], [1.43, 1.85, 4.11], [4.0, 0.36, 10.64], [2.01, 9.36, 7.01], [10.5, 2.13, 7.24], [4.77, 4.74, 5.44], [10.25, 0.81, 9.4], [3.02, 0.07, 4.97], [8.87, 9.59, 10.54], [9.81, 0.75, 1.28], [1.75, 4.71, 6.95], [1.7, 7.14, 10.34], [7.93, 3.6, 1.17], [6.13, 5.08, 10.19], [6.99, 0.95, 3.94], [5.7, 2.0, 1.52], [3.28, 6.07, 1.62], [0.56, 5.12, 1.25], [0.99, 10.26, 3.1], [3.45, 7.92, 5.58], [10.19, 5.67, 9.71], [8.98, 6.23, 3.54], [0.37, 7.77, 5.86], [4.51, 6.9, 9.99]], "Si": [[2.22, 0.5, 3.64], [2.83, 3.35, 10.46], [0.92, 5.72, 10.49], [0.15, 10.16, 1.66], [3.14, 7.9, 10.19], [4.88, 8.19, 4.66], [5.95, 5.45, 4.54], [3.84, 0.94, 9.12], [7.13, 4.49, 7.03], [5.15, 9.3, 8.63], [3.33, 8.31, 7.27], [8.43, 8.7, 1.26], [6.54, 7.47, 6.71], [6.94, 0.15, 8.8], [2.61, 5.36, 8.15], [4.42, 3.35, 7.72], [1.18, 0.91, 9.94], [2.96, 7.53, 2.4], [0.46, 8.8, 7.13], [3.87, 4.81, 2.5], [9.04, 4.94, 4.55], [4.26, 2.04, 2.24], [9.67, 0.81, 7.68], [8.99, 0.48, 10.6], [5.4, 5.84, 9.0], [8.55, 9.71, 6.31], [3.77, 3.52, 4.91], [3.01, 10.32, 0.95], [7.12, 10.0, 3.78]], "Y": [[8.59, 7.72, 9.12], [10.44, 4.3, 7.73], [0.95, 3.47, 2.75], [10.04, 8.17, 3.96], [9.0, 5.42, 1.33], [5.8, 7.4, 1.39], [1.92, 6.31, 5.26], [5.22, 0.87, 5.47], [7.1, 2.89, 3.07], [1.71, 1.02, 6.47], [6.47, 2.99, 10.46]]}}, "density": {"method": "The volume that VASP's r²SCAN+rVV10 gave after the learned potential's quench.", "known_error": "It was 4% from the measured density (root mean square) in 45 oxide glasses and dense films.", "g_per_cm3": 3.63}, "thermal_conductivity": {"method": "Calculated by the harmonic theory of Allen and Feldman, in r²SCAN+rVV10 without spin, by our plane-wave PAW DFT code. That relaxed the cell's atoms again at its volume, to 0.003 eV/Å, and found its force constants by perturbation theory, at 500 eV and Γ. They were interpolated to 4×4×4 wavevectors, with the long-ranged forces of the Born charges. A mode's diffusivity sums its couplings to the others by the heat flux, and we gave that sum's delta function a Gaussian's standard deviation of 1.5 meV, which is four spacings of the lower half of the modes. The modes have Bose–Einstein statistics, and the structure is frozen at every temperature. Anharmonicity, the long free paths of sound waves, any electrons' heat and a film's interfaces are left out.", "known_error": "It usually reads low, and it failed its check on films. For about 55 bulk oxide glasses at room temperature, it gave a median 0.8 of the measured value, and 0.65 to 1.1 for eight in ten. About a quarter of those were measured as diffusivities, which we multiplied by our own heat capacities. For 19 oxide and nitride films the median was 0.8 too, but that range was 0.5 to 1.6, and it predicted the changes between one laboratory's films no better than assuming none. In–Zn and In–Ga–Zn oxides read 0.45 to 0.75, and no oxide of Hf or Zr could be checked. Other temperatures are nearly unchecked, and the cold values can be much lower still, as Si₃N₄'s was at 100 K.", "at_300_k_w_per_m_k": 0.847, "along_x_y_and_z_at_300_k_w_per_m_k": [0.869, 0.783, 0.89], "by_temperature_w_per_m_k": {"100 K": 0.371, "150 K": 0.544, "200 K": 0.675, "250 K": 0.773, "300 K": 0.847, "400 K": 0.948, "500 K": 1.01, "600 K": 1.05}}, "dielectric_response": {"method": "Perturbation theory in r²SCAN+rVV10 by our DFT code, on a shifted 2×2×2 mesh, with the ions' part from the harmonic modes at Γ. One soft mode can dominate that part in a cell.", "known_error": "These weren't themselves checked against measurements. In 356 oxide cells both constants were a median 2% above those of a method in VASP, whose static constant erred by about 25% against measured oxides. That one was 1.6 to 1.8 times too high for five of nine films with much La or Zr, and only 0.4 to 0.6 of the four highest measured constants, those of Nb₂O₅, SrTa₂O₆, LaLuO₃ and a bismuth borate.", "electronic_dielectric_constant": 3.67, "static_dielectric_constant": 10.7, "mean_born_charges_e": {"N": -2.4, "O": -2.08, "Si": 3.21, "Y": 3.73}}, "run_times": ["r²SCAN+rVV10 relaxation, perturbation theory with a field and Allen–Feldman sums in our DFT code (100 atoms): 437 s on 16 vCPUs (AMD EPYC)."]}